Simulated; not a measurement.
{"subject": "Diffusion of one Ru adatom on Ta(110) with Al in a quarter of its top layer", "series": ["Adatoms on Ta(110) with Al in a quarter of its top layer, in which the adatom changes", "Ru adatoms on Ta(110), with a solute in a quarter of its top layer, in which the solute changes"], "substrate": "The cell has Al₄Ta₆₀ and one adatom, in 11.41 × 11.41 Å at 109°, and is 22.5 Å high. It was cut from the bcc crystal (a = 3.294 Å in r²SCAN+rVV10), with close-packed rows along x, and its lowest 32 atoms are held. The added element's arrangement is a chosen model, p(2×2), and wasn't compared with others, such as mixed, clustered or misfitted ones. The clean slab was relaxed in each semilocal method, also from one random shake, which found nothing lower by over 0.02 eV. No other reconstruction was tried, whatever the real face does.", "method": {"r²SCAN+rVV10": "Plane-wave PAW in the DFT code, with a cutoff of 450 eV (the middle of a smooth one), 3 × 3 k-points centred on Γ, Gaussian smearing of 0.15 eV extrapolated to zero, and a dipole correction. Spin is collinear, with a free moment. Each site and saddle is converged to 0.03 eV/Å on DFT's own forces, and each saddle's DFT curvature along its path is negative or nearly zero, unless a doubt says otherwise. Forces had an SCF tolerance of 1e-6 eV an atom, which is looser than the default. Each energy had the default, and the program's search for lower electronic states.", "PBEsol": "Converged in the same way at its own lattice constant (-0.4%), with a cutoff of 420 eV. Its points began at r²SCAN+rVV10's, and it had no search of its own for other sites or paths.", "RPBE": "Converged in the same way at its own lattice constant (+1.4%), with a cutoff of 420 eV. Its points began at r²SCAN+rVV10's, and it had no search of its own for other sites or paths.", "search": "The learned potential PET-MAD-S v1.6.0 and then PET-OMAD-S v1.0.0, corrected to this case's 30 r²SCAN+rVV10 points, proposed the structures. From 13 unlike places it found 2 sites and traced 4 paths between sites, and 5 exchanges with one surface atom, of which DFT followed the lowest if it came within about 0.6 eV of the hops. Every energy here is DFT's, but which sites a saddle joins, and the stability of each point in other directions, rest on that corrected potential.", "left_out": "The energies have no zero-point or thermal part, and no spin–orbit coupling. The cell is neutral, and the surface has no defects but those named."}, "known_errors": ["No measurement on a strained, capped, alloyed or partly covered metal was compared. Against 87 measured barriers on flat faces, mostly of metals, r²SCAN+rVV10's median error is 26% (0.08 eV), more often too high than too low, which misses our mark of 20%. Between cases that share an adatom or a substrate and differ by over 0.1 eV, it has the right order in 169 of 186 pairs, with a mean error of 47% of the mean difference. The measurements have errors too, and those of different laboratories sometimes differ severalfold. On the 67 that all three have, the median errors are 25% in r²SCAN+rVV10, 26% in PBEsol and 19% in RPBE.", "Against 26 measured adsorption energies of metal atoms, nearly all on metals, r²SCAN+rVV10's median error is 26% (0.53 eV; always guessing the measured median gives 15%), and it binds too strongly in 21. That misses our mark of 10%.", "A harder search from other starts, begun on another potential, was made for 24 random cases of this sort. It changed none of 31 barriers by over 0.03 eV, and 2 more had a value in only one of the searches. Rearranged structures are only met by chance, and it met one over 0.1 eV below the usual search's lowest in 1 of those cases. In one its lowest site was 1.6 eV (20%) higher.", "In 15 random cases on flat metals, two more layers with a finer k-mesh and more vacuum changed barriers by a mean of 0.01 eV (2% of their mean size) and at most 0.03 eV, and adsorption energies by a mean of 0.04 eV (1% or less of their mean size) and at most 0.14 eV. In 1 case the larger cell gave no barrier. In one more the two cells' lowest sites were unlike structures, 2.8 eV apart.", "In 11 random cases on flat metals, a wider cell changed barriers by a mean of 0.01 eV (3% of their mean size) and at most 0.07 eV, and adsorption energies by a mean of 0.04 eV (1% of their mean size) and at most 0.11 eV. In one more the two cells' lowest sites were unlike structures, 1.1 eV apart."], "meanings": "An adsorption energy is from the clean slab and the free atom, and is negative where the atom binds. A barrier for hopping is the highest saddle on the lowest route that was found from the adatom's lowest site to a copy of it, less that site's energy. A structure counts as rearranged, and not as a site, if an atom of the slab has left its place, or if the adatom lies over 2 Å below where it would touch the slab from above (by covalent radii). In an exchange the adatom takes a surface atom's place, and that atom becomes the adatom. Its barrier also counts from the lowest site.", "energies_eV": {"barrier for hopping, in the easiest direction": {"r²SCAN+rVV10": 1.165, "PBEsol": 1.14, "RPBE": 1.042}, "barrier for exchange with a surface atom": {"r²SCAN+rVV10": 1.351, "PBEsol": 1.209, "RPBE": 1.251}, "adsorption energy": {"r²SCAN+rVV10": -6.735, "PBEsol": -7.593, "RPBE": -6.262}}, "agreement_between_methods": ["The barrier for hopping spans 0.123 eV among these 3 methods, or 11% of their mean size.", "The adsorption energy spans 1.331 eV among these 3 methods, or 19% of their mean size.", "Of the easiest hop and exchange, the easiest hop is lower in r²SCAN+rVV10, PBEsol and RPBE.", "They agree on the sign of each energy that more than one of them gives."], "rates_per_second": {"about": "At 25, 100, 250 and 400 °C, for crossing one copy of that saddle from the site that its barrier counts from, by transition-state theory with no tunnelling or recrossing. Every method takes r²SCAN+rVV10's prefactors, which treat the adatom alone, on a held slab, as a quantum harmonic oscillator. The prefactors haven't been checked against measurements, and an error of 0.1 eV in a barrier changes a rate 49-fold at 25 °C and 5.6-fold at 400 °C.", "hopping, in the easiest direction": {"prefactor": "3.4e12, 3.4e12, 3.4e12, 3.4e12 (from vibrations of 3.5, 4.9 and 5.7 THz at the site, and 4.3 and 6.7 THz across the saddle)", "r²SCAN+rVV10": "7.0e-8, 6.3e-4, 2.1e1, 6.5e3", "PBEsol": "1.9e-7, 1.4e-3, 3.6e1, 1.0e4", "RPBE": "8.4e-6, 2.9e-2, 3.1e2, 5.4e4", "fastest_over_slowest": "1.2e2, 46, 15, 8.3"}, "exchange with a surface atom": {"prefactor": "3.4e12, 3.4e12, 3.4e12, 3.4e12 (assumed to be that for hopping in the easiest direction, so these rates may be tenfold off or more)", "r²SCAN+rVV10": "5.0e-11, 1.9e-6, 3.3e-1, 2.6e2", "PBEsol": "1.3e-8, 1.6e-4, 7.7e0, 3.0e3", "RPBE": "2.5e-9, 4.4e-5, 3.0e0, 1.5e3", "fastest_over_slowest": "2.5e2, 83, 23, 12"}}, "routes_in_r²SCAN+rVV10": {"barrier for hopping, in the easiest direction": "Routes of this height span the whole plane. On the corrected potential one of them has 2 moves, of 3.1 and 2.6 Å, and advances by (5.7, 0.0) Å.", "barrier for exchange with a surface atom": "On the corrected potential the Al atom that is pushed out ends 3.1 Å from where the adatom was."}, "sites_and_saddles_in_r²SCAN+rVV10": {"lowest site": {"place": "a long bridge (the lattice's own site)", "nearest_neighbours_A": "1 Al at 2.42, 1 Ta at 2.44, 2 Ta at 2.54", "height_over_the_clean_slab's_outermost_atom_A": 1.28, "most_displaced_atom_of_the_slab": "Ta, by 0.41 Å", "adatom's_Bader_charge_e": -1.5, "adatom's_Hirshfeld_moment_muB": 0.0, "change_in_the_work_function_eV": -0.16, "atoms_around_the_adatom_A": "Ru 0.00 0.00 0.00; Al -1.15 -1.63 -1.38; Ta 1.16 1.64 -1.37; Ta 1.74 -1.29 -1.32; Ta -1.79 1.22 -1.32; Ta 0.01 0.02 -3.52"}, "saddle of the hop": {"energy_over_the_lowest_site_eV": 1.165, "place": "a short bridge", "nearest_neighbours_A": "1 Ta at 2.33, 1 Al at 2.35", "height_over_the_clean_slab's_outermost_atom_A": 1.62, "most_displaced_atom_of_the_slab": "Ta, by 0.35 Å", "adatom's_Bader_charge_e": -1.34, "adatom's_Hirshfeld_moment_muB": 0.0, "change_in_the_work_function_eV": -0.17, "adatom's_rough_share_of_the_motion_along_the_path": 0.91, "atoms_around_the_adatom_A": "Ru 0.00 0.00 0.00; Ta 1.57 -0.19 -1.71; Al -1.42 0.05 -1.87; Ta 0.43 2.37 -1.55; Ta -0.41 -2.50 -1.59; Ta -2.39 2.70 -1.74; Ta 2.47 -2.89 -1.62"}, "saddle of the exchange": {"energy_over_the_lowest_site_eV": 1.351, "nearest_neighbours_A": "1 Al at 2.44, 3 Ta at 2.46, 1 Ta at 2.94", "height_over_the_clean_slab's_outermost_atom_A": 0.77, "most_displaced_atom_of_the_slab": "Al, by 1.53 Å, with its neighbours 1 Ru at 2.44, 1 Ta at 2.65, 2 Ta at 2.73 Å", "adatom's_Bader_charge_e": -1.51, "adatom's_Hirshfeld_moment_muB": -0.02, "cell's_moment_muB": 0.27, "change_in_the_work_function_eV": 0.1, "adatom's_rough_share_of_the_motion_along_the_path": 0.61, "atoms_around_the_adatom_A": "Ru 0.00 0.00 0.00; Al 1.40 1.98 0.31; Ta 1.70 -1.52 -0.92; Ta -2.00 1.09 -0.92; Ta -1.35 -1.91 -0.76; Ta -0.19 -0.26 -2.92; Ta 3.65 1.07 -0.93; Ta -0.21 3.80 -0.93; Ta 2.70 -0.26 -3.14; Ta -1.15 2.46 -3.14; Ta 1.72 2.43 -2.93"}, "end of the exchange": {"nearest_neighbours_A": "1 Al at 2.44, 1 Ta at 2.64, 2 Ta at 2.67, 1 Ta at 2.68, 2 Ta at 2.78", "height_over_the_clean_slab's_outermost_atom_A": -0.21, "most_displaced_atom_of_the_slab": "Al, by 2.25 Å, with its neighbours 1 Ru at 2.44, 1 Ta at 2.65, 2 Ta at 2.87 Å", "place": "in the place of the atom that it pushed out", "adatom's_Bader_charge_e": -1.84, "adatom's_Hirshfeld_moment_muB": 0.0, "change_in_the_work_function_eV": -0.09, "atoms_around_the_adatom_A": "Ru 0.00 0.00 0.00; Al 0.87 1.23 1.91; Ta -0.94 -1.33 -2.08; Ta 0.89 -2.52 0.12; Ta -2.67 0.00 0.12; Ta 0.97 1.38 -2.08; Ta 2.78 0.02 0.14; Ta -0.91 2.63 0.14; Ta 1.94 -1.34 -2.13; Ta -1.91 1.39 -2.13; Ta -1.96 -2.77 0.16; Ta 2.01 2.84 0.15"}, "other site 1": {"energy_over_the_lowest_site_eV": 0.19, "place": "0.3 Å from a long bridge (the lattice's own site)", "nearest_neighbours_A": "2 Ta at 2.43, 1 Ta at 2.56", "height_over_the_clean_slab's_outermost_atom_A": 1.57, "most_displaced_atom_of_the_slab": "Al, by 0.18 Å", "adatom's_Bader_charge_e": -1.13, "adatom's_Hirshfeld_moment_muB": 0.0, "change_in_the_work_function_eV": -0.13, "atoms_around_the_adatom_A": "Ru 0.00 0.00 0.00; Ta 1.20 1.24 -1.72; Ta -0.77 -1.54 -1.72; Ta -1.70 1.20 -1.50; Al 2.05 -1.45 -1.44; Ta 0.26 -0.18 -3.93"}}, "clean_surface": {"work_function_eV": {"r²SCAN+rVV10": 4.56, "PBEsol": 4.51, "RPBE": 4.29}, "top_layer's_d_band_centre_from_the_Fermi_level_eV": {"r²SCAN+rVV10": {"Ta": 1.15}}}, "free_atom": {"moment_muB": {"r²SCAN+rVV10": 4.0, "PBEsol": 4.0, "RPBE": 4.0}}, "run_times": ["r²SCAN+rVV10 relaxation of a bulk metal in the DFT code (1 atoms): 12 s on 8 vCPUs (AMD EPYC).", "r²SCAN+rVV10 relaxation of a clean slab (64 atoms): 933 s on 16 vCPUs (AMD EPYC).", "search for sites and paths on the learned potential PET-MAD-S v1.6.0 (65 atoms): 536 s on 8 vCPUs (AMD EPYC).", "r²SCAN+rVV10 single points that steer the search in the DFT code, 6 runs (65 atoms): 273 to 1,375 s each on 16 vCPUs (AMD EPYC, Intel Xeon).", "search for sites and paths on the learned potential PET-OMAD-S v1.0.0, corrected to the DFT points so far, 4 runs (65 atoms): 218 to 495 s each on 8 vCPUs (AMD EPYC, Intel Xeon).", "r²SCAN+rVV10 points that settle a minimum, and its search for lower states, in the DFT code, 3 runs (65 atoms): 1,170 to 1,492 s each on 16 vCPUs (AMD EPYC).", "r²SCAN+rVV10 points that settle a saddle, and its search for lower states, in the DFT code, 3 runs (65 atoms): 1,891 to 3,735 s each on 16 vCPUs (AMD EPYC, Intel Xeon).", "r²SCAN+rVV10 single point of a clean slab, with the search for lower states, in the DFT code (64 atoms): 1,104 s on 16 vCPUs (Intel Xeon).", "r²SCAN+rVV10 states of a free atom in the DFT code (1 atoms): 40 s on 8 vCPUs (AMD EPYC).", "r²SCAN+rVV10 single points for the adatom's vibrations in the DFT code, 2 runs (65 atoms): 430 to 713 s each on 16 vCPUs (AMD EPYC, Intel Xeon).", "PBEsol relaxation of a bulk metal in the DFT code (1 atoms): 8 s on 8 vCPUs (AMD EPYC).", "PBEsol relaxation of a clean slab, 2 runs (64 atoms): 34 to 476 s each on 16 vCPUs (AMD EPYC).", "PBEsol single point of a clean slab, with the search for lower states, in the DFT code (64 atoms): 746 s on 16 vCPUs (Intel Xeon).", "PBEsol states of a free atom in the DFT code (1 atoms): 14 s on 8 vCPUs (AMD EPYC).", "PBEsol points that settle a minimum, and its search for lower states, in the DFT code, 2 runs (65 atoms): 913 to 985 s each on 16 vCPUs (Intel Xeon).", "PBEsol points that settle a saddle, and its search for lower states, in the DFT code, 3 runs (65 atoms): 986 to 1,604 s each on 16 vCPUs (Intel Xeon, Intel Xeon 6975P-C).", "RPBE relaxation of a bulk metal in the DFT code (1 atoms): 9 s on 8 vCPUs (AMD EPYC).", "RPBE relaxation of a clean slab, 2 runs (64 atoms): 43 to 765 s each on 16 vCPUs (AMD EPYC, Intel Xeon).", "RPBE single point of a clean slab, with the search for lower states, in the DFT code (64 atoms): 452 s on 16 vCPUs (AMD EPYC).", "RPBE states of a free atom in the DFT code (1 atoms): 16 s on 8 vCPUs (AMD EPYC).", "RPBE points that settle a minimum, and its search for lower states, in the DFT code, 2 runs (65 atoms): 1,479 to 1,491 s each on 16 vCPUs (AMD EPYC 9755, Intel Xeon).", "RPBE points that settle a saddle, and its search for lower states, in the DFT code, 3 runs (65 atoms): 1,194 to 1,915 s each on 16 vCPUs (AMD EPYC, AMD EPYC 9755, Intel Xeon)."]}